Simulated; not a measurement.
{"material": "amorphous Hf₈₀Y₁₁Mg₉ oxide", "nominal_atomic_percent": {"Hf": 28.02, "Mg": 3.15, "O": 64.97, "Y": 3.85}, "how_its_cells_were_made": "The learned potential PET-MAD-S 1.6 cooled 6 melts of about 100 atoms (starting temperature 4400 to 4500 K) at 96 to 99 K/ps, with its pressure corrected to DFT's, to 45% of their starting temperature, and then to 300 K in a few ps. VASP, in r²SCAN+rVV10 without spin, then relaxed each glass's atoms and volume at 0 K. Springs kept the hot anions from pairing. So fast a quench leaves more disorder than a real glass has, and the composition may really crystallise or unmix.", "cell": "Number 5 of 6. One cell's values scatter about the glass's.", "atoms_in_the_cell": {"Hf": 28, "Mg": 3, "O": 65, "Y": 4}, "structure": {"method": "A learned potential's quench, last relaxed in r²SCAN+rVV10 by our DFT code.", "cubic_cell_side_angstrom": 10.77, "positions_angstrom": {"Hf": [[1.37, 6.44, 8.36], [4.76, 5.71, 10.29], [4.57, 9.67, 3.61], [7.85, 7.13, 8.78], [0.41, 9.2, 2.95], [6.53, 3.26, 1.09], [6.53, 7.29, 5.6], [1.54, 9.54, 6.14], [6.71, 1.14, 4.37], [3.49, 1.34, 6.23], [8.11, 4.1, 3.84], [8.13, 9.44, 2.08], [9.78, 3.85, 9.96], [3.41, 3.63, 3.06], [6.79, 0.12, 7.56], [0.24, 1.45, 4.32], [10.56, 1.4, 7.69], [5.27, 2.68, 9.02], [0.4, 4.4, 2.8], [2.05, 3.06, 9.81], [5.79, 6.24, 2.62], [4.16, 4.77, 6.19], [9.86, 6.51, 5.24], [7.7, 3.92, 7.07], [10.04, 9.26, 9.49], [7.99, 0.82, 10.3], [2.59, 0.93, 1.43], [2.57, 10.76, 9.08]], "Mg": [[5.31, 10.42, 0.1], [0.57, 4.36, 6.32], [9.04, 9.7, 5.39]], "O": [[10.33, 4.65, 0.98], [9.77, 2.89, 3.48], [2.23, 1.84, 7.93], [9.07, 8.48, 7.9], [4.89, 4.39, 1.68], [0.9, 4.66, 9.38], [1.82, 7.97, 2.33], [7.16, 2.14, 8.33], [4.12, 5.3, 4.13], [4.04, 1.77, 2.53], [2.93, 9.04, 4.6], [8.7, 5.51, 9.62], [3.99, 9.97, 1.71], [0.22, 2.08, 9.61], [8.98, 0.32, 8.49], [5.88, 7.02, 9.26], [2.03, 0.61, 5.19], [8.59, 8.05, 10.41], [4.92, 0.46, 4.97], [7.01, 10.64, 1.06], [0.83, 5.48, 4.64], [0.36, 8.28, 4.79], [7.05, 2.48, 2.9], [7.19, 2.93, 5.4], [6.65, 10.08, 3.49], [6.2, 8.95, 6.84], [5.92, 1.72, 10.69], [9.44, 10.39, 3.49], [10.63, 6.14, 7.07], [3.22, 10.14, 7.18], [6.67, 10.23, 9.37], [0.71, 7.8, 9.74], [4.73, 6.66, 6.39], [3.76, 4.05, 9.49], [6.22, 4.28, 10.08], [7.19, 7.61, 2.04], [9.43, 10.43, 0.32], [7.39, 4.95, 1.94], [7.45, 6.06, 7.03], [2.4, 4.95, 7.0], [5.56, 3.99, 7.38], [4.97, 1.12, 7.68], [2.13, 7.82, 7.08], [3.2, 6.71, 9.41], [3.82, 3.01, 5.17], [3.45, 1.42, 10.22], [5.22, 7.79, 3.92], [4.5, 6.91, 1.12], [9.42, 3.27, 7.96], [1.94, 2.82, 1.02], [10.56, 10.76, 5.95], [6.74, 5.62, 4.38], [3.96, 9.43, 9.71], [9.85, 8.24, 1.96], [0.76, 10.27, 8.23], [0.22, 2.49, 6.05], [8.41, 2.71, 0.21], [7.81, 0.38, 5.82], [1.72, 10.26, 0.1], [1.56, 2.89, 3.64], [9.06, 4.63, 5.61], [2.19, 5.17, 2.41], [1.16, 0.31, 2.73], [9.5, 5.66, 3.31], [8.39, 7.91, 5.04]], "Y": [[4.3, 8.19, 7.9], [8.94, 6.41, 1.14], [2.69, 8.2, 0.38], [2.5, 6.84, 4.06]]}}, "density": {"method": "The volume that VASP's r²SCAN+rVV10 gave after the learned potential's quench.", "known_error": "It was 4% from the measured density (root mean square) in 45 oxide glasses and dense films.", "g_per_cm3": 8.6}, "thermal_conductivity": {"method": "Calculated by the harmonic theory of Allen and Feldman, in r²SCAN+rVV10 without spin, by our plane-wave PAW DFT code. That relaxed the cell's atoms again at its volume, to 0.003 eV/Å, and found its force constants by perturbation theory, at 500 eV and Γ. They were interpolated to 4×4×4 wavevectors, with the long-ranged forces of the Born charges. A mode's diffusivity sums its couplings to the others by the heat flux, and we gave that sum's delta function a Gaussian's standard deviation of 1.1 meV, which is four spacings of the lower half of the modes. The modes have Bose–Einstein statistics, and the structure is frozen at every temperature. Anharmonicity, the long free paths of sound waves, any electrons' heat and a film's interfaces are left out.", "known_error": "It usually reads low, and it failed its check on films. For about 55 bulk oxide glasses at room temperature, it gave a median 0.8 of the measured value, and 0.65 to 1.1 for eight in ten. About a quarter of those were measured as diffusivities, which we multiplied by our own heat capacities. For 19 oxide and nitride films the median was 0.8 too, but that range was 0.5 to 1.6, and it predicted the changes between one laboratory's films no better than assuming none. In–Zn and In–Ga–Zn oxides read 0.45 to 0.75, and no oxide of Hf or Zr could be checked. Other temperatures are nearly unchecked, and the cold values can be much lower still, as Si₃N₄'s was at 100 K.", "at_300_k_w_per_m_k": 0.842, "along_x_y_and_z_at_300_k_w_per_m_k": [0.83, 0.877, 0.82], "by_temperature_w_per_m_k": {"100 K": 0.427, "150 K": 0.585, "200 K": 0.701, "250 K": 0.784, "300 K": 0.842, "400 K": 0.914, "500 K": 0.954, "600 K": 0.977}}, "dielectric_response": {"method": "Perturbation theory in r²SCAN+rVV10 by our DFT code, on a shifted 2×2×2 mesh, with the ions' part from the harmonic modes at Γ. One soft mode can dominate that part in a cell.", "known_error": "These weren't themselves checked against measurements. In 356 oxide cells both constants were a median 2% above those of a method in VASP, whose static constant erred by about 25% against measured oxides. That one was 1.6 to 1.8 times too high for five of nine films with much La or Zr, and only 0.4 to 0.6 of the four highest measured constants, those of Nb₂O₅, SrTa₂O₆, LaLuO₃ and a bismuth borate.", "electronic_dielectric_constant": 4.21, "static_dielectric_constant": 19.7, "mean_born_charges_e": {"Hf": 4.94, "Mg": 2.23, "O": -2.47, "Y": 3.86}}, "run_times": ["r²SCAN+rVV10 relaxation, perturbation theory with a field and Allen–Feldman sums in our DFT code (100 atoms): 861 s on 16 vCPUs (AMD EPYC)."]}